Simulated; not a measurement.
{"formula": "V4Al23", "space_group": "P6_3/mmc", "property": "surface energy and work function", "of": {"face": "(0 0 0 1)", "terminations": ["half a plane of Al, with V at 0.50 Å beneath it as cut", "half a plane of Al, with 4 Al at 1.47 Å beneath it as cut"]}, "method": {"name": "r²SCAN on a slab", "program": "dft", "known_error": "In our r²SCAN tests, work functions were 0.2 eV too low on average and up to 0.7 (37 faces of 16 crystals), and five elements' mean surface energies within 21% of measurement; compounds' are untested."}, "notes": ["The surface stress is rough: in our test on one face of a metal, it went from 0.8 to 1.9 N/m with the mesh and the thickness.", "The cut leaves half of one plane on each side, and a face that ends in a whole plane can have very different values.", "The cut breaks 35.8 Al–Al (2.72 to 2.95 Å) and 8.9 V–Al (2.57 to 2.82 Å) bonds per nm², for the two new faces together.", "The slab's two sides differ, so its energy and stress are their means, and any pair of numbers is in the order of the terminations.", "The slab is bare and stoichiometric. A learned potential (PET-OMat) chose its cut and starting positions, from which r²SCAN relaxed it, with its middle held. A reconstruction may have been missed, and no other thickness was tried."], "values": {"mean_surface_energy_J_per_m2": 1.36, "work_function_eV": [4.13, 4.2], "mean_tensile_surface_stress_averaged_over_directions_N_per_m": 1.4, "outer_atoms_move_out_from_slab_middle_A": [{"Al": -0.05}, {"Al": -0.29}]}, "structure": {"cell": {"a": 7.621, "c": 16.919}, "sites": [["V", "2a", 0, 0, 0], ["V", "6h", 0.2197, 0.4394, 0.25], ["Al", "4f", "1/3", "2/3", 0.1151], ["Al", "6h", 0.874, 0.748, 0.25], ["Al", "12k", 0.1249, 0.2498, 0.1167], ["Al", "12k", 0.2102, 0.4204, 0.5297], ["Al", "12k", 0.459, 0.918, 0.6662]], "relaxed_in": "r²SCAN", "starting_structure": "a calculated one from the Materials Project", "slab": {"atoms": 108, "thickness_A": 16.9, "surface_cell": {"a": 7.62, "b": 13.2, "gamma": 90.0}}}, "ground_state": {"method": "r²SCAN", "program": "dft", "energy_above_hull_meV_per_atom": 21, "magnetic_order": "none"}, "notes_on_the_results": {"notes": ["Another cut of this face gives 1.31 J/m², as the mean of its two sides."]}, "run_times": {"this_property": ["The learned potential PET-OMat, first guess at the structure, which DFT may not use (54 atoms): 7 s on 4 vCPUs (Intel Xeon).", "The learned potential PET-OMat, screening and relaxations of candidate slabs, 4 runs: from 89 s (at most 112 atoms, 1 face) to 3.2 min (at most 200 atoms, 4 faces) on 16 vCPUs, summing to 9.6 min.", "r²SCAN relaxation in a fixed cell, 5 runs (cell with vacuum): from 53 s (54 atoms, 25 k-points, 4 steps) to 29 min (108 atoms, 10 k-points, 7 steps) on 16 vCPUs, summing to 72 min.", "r²SCAN single point, 9 runs: from 17 s (54 atoms, 256 k-points) to 9.4 min (108 atoms, 24 k-points, cell with vacuum) on 16 vCPUs, summing to 39 min.", "Together these used 32 vCPU-hours.", "These runs were for 5 cuts of its faces together."]}}